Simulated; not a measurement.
{"formula": "C5H4CuNS", "space_group": "C2/c", "property": "electric field gradients and quadrupole couplings", "method": {"name": "r²SCAN+rVV10", "program": "dft", "known_error": "In our tests on 74 crystals, 83 quadrupole couplings of various elements lay typically 10% from the measured ones, and within 25% four times in five, though small ones can be far off."}, "notes": ["The gradients are for atoms at rest. Vzz is the tensor's principal value of largest size. A coupling is the size of eQVzz/h, for the isotope's tabulated quadrupole moment Q (Stone, IAEA, INDC(NDS)-0833, 2021). A site's number counts its element's sites in the structure's order.", "Our tests had no ²H, and no ¹⁴N in a molecule. Where water or a CH₃, NH₃ or NH₄ group turns, a measured coupling is an average, and can be far smaller.", "The remaining notes are on the crystal's structure and ground state.", "r²SCAN+rVV10 puts Cu's and Ag's filled d levels too high, so such a compound's gap is typically 0.6 to 1.1 eV too narrow, and can close."], "caution": "Some of these results are doubtful; see the notes after them.", "structure": {"cell": {"a": 18.068, "b": 10.522, "c": 11.233, "beta": 129.39}, "sites": [["N", "4e", 0, 0.0908, 0.25], ["N", "8f", 0.1635, 0.3229, 0.6824], ["H", "8f", 0.0501, 0.1554, 0.982], ["H", "8f", 0.0509, 0.0792, 0.4744], ["H", "8f", 0.174, 0.3874, 0.051], ["H", "8f", 0.1659, 0.4133, 0.5214], ["H", "8f", 0.1809, 0.1801, 0.3876], ["H", "8f", 0.1761, 0.2223, 0.8521], ["Cu", "4e", 0, 0.2776, 0.25], ["Cu", "8f", 0.0434, 0.4138, 0.6106], ["C", "4e", 0, 0.8222, 0.25], ["C", "8f", 0.0277, 0.0237, 0.3745], ["C", "8f", 0.0277, 0.1072, 0.8788], ["C", "8f", 0.1654, 0.2968, 0.2146], ["C", "8f", 0.2079, 0.323, 0.1475], ["C", "8f", 0.2109, 0.2063, 0.3328], ["C", "8f", 0.2043, 0.3478, 0.618], ["C", "8f", 0.209, 0.2392, 0.7996], ["S", "4e", 0, 0.657, 0.25], ["S", "8f", 0.0603, 0.372, 0.1549]], "relaxed_in": "r²SCAN+rVV10", "starting_structure": "a measured one from the Crystallography Open Database"}, "values": {"sites": {"N1": {"Vzz_1e21_V_per_m2": -5.67, "asymmetry": 0.11, "isotope": "14N", "quadrupole_coupling_size_MHz": 2.8, "highest_NQR_line_MHz": 2.18}, "N2": {"Vzz_1e21_V_per_m2": -6.17, "asymmetry": 0.03, "isotope": "14N", "quadrupole_coupling_size_MHz": 3.05, "highest_NQR_line_MHz": 2.31}, "H1": {"Vzz_1e21_V_per_m2": 2.87, "asymmetry": 0.07, "isotope": "2H", "quadrupole_coupling_size_MHz": 0.198, "highest_NQR_line_MHz": 0.152}, "H2": {"Vzz_1e21_V_per_m2": 2.79, "asymmetry": 0.08, "isotope": "2H", "quadrupole_coupling_size_MHz": 0.193, "highest_NQR_line_MHz": 0.148}, "H3": {"Vzz_1e21_V_per_m2": 2.89, "asymmetry": 0.07, "isotope": "2H", "quadrupole_coupling_size_MHz": 0.2, "highest_NQR_line_MHz": 0.154}, "H4": {"Vzz_1e21_V_per_m2": 2.79, "asymmetry": 0.08, "isotope": "2H", "quadrupole_coupling_size_MHz": 0.193, "highest_NQR_line_MHz": 0.148}, "H5": {"Vzz_1e21_V_per_m2": 2.88, "asymmetry": 0.07, "isotope": "2H", "quadrupole_coupling_size_MHz": 0.199, "highest_NQR_line_MHz": 0.153}, "H6": {"Vzz_1e21_V_per_m2": 2.79, "asymmetry": 0.07, "isotope": "2H", "quadrupole_coupling_size_MHz": 0.193, "highest_NQR_line_MHz": 0.148}, "Cu1": {"Vzz_1e21_V_per_m2": 14.7, "asymmetry": 0.1, "Vzz_axis": "at 90° to its shortest bond (to N)", "isotope": "63Cu", "quadrupole_coupling_size_MHz": 78.4, "highest_NQR_line_MHz": 39.3}, "Cu2": {"Vzz_1e21_V_per_m2": -3.3, "asymmetry": 0.67, "Vzz_axis": "towards a neighbouring N", "isotope": "63Cu", "quadrupole_coupling_size_MHz": 17.6, "highest_NQR_line_MHz": 9.41}, "C1": {"Vzz_1e21_V_per_m2": 2.93, "asymmetry": 0.84}, "C2": {"Vzz_1e21_V_per_m2": 2.67, "asymmetry": 0.89}, "C3": {"Vzz_1e21_V_per_m2": 2.49, "asymmetry": 0.16}, "C4": {"Vzz_1e21_V_per_m2": -2.77, "asymmetry": 0.87}, "C5": {"Vzz_1e21_V_per_m2": 2.5, "asymmetry": 0.21}, "C6": {"Vzz_1e21_V_per_m2": 2.41, "asymmetry": 0.17}, "C7": {"Vzz_1e21_V_per_m2": 2.7, "asymmetry": 0.81}, "C8": {"Vzz_1e21_V_per_m2": 2.81, "asymmetry": 0.84}, "S1": {"Vzz_1e21_V_per_m2": 18.2, "asymmetry": 0.53, "isotope": "33S", "quadrupole_coupling_size_MHz": 30.6, "highest_NQR_line_MHz": 16.0}, "S2": {"Vzz_1e21_V_per_m2": 17.1, "asymmetry": 0.19, "isotope": "33S", "quadrupole_coupling_size_MHz": 28.7, "highest_NQR_line_MHz": 14.4}}}, "ground_state": {"method": "r²SCAN+rVV10", "program": "dft", "energy_above_hull_meV_per_atom": 215, "magnetic_order": "none"}, "notes_on_the_results": {"notes": ["By Löwdin's projections, Cu1's d orbitals hold 9.78 electrons, and dxy + dx²−y² − (dxz + dyz)/2 − dz² is −0.04, with z along the axis of Vzz; Cu2's d orbitals hold 9.78 electrons, and dxy + dx²−y² − (dxz + dyz)/2 − dz² is 0.00, with z along the axis of Vzz. These counts move charge from anions to cations, so they compare only between sites with like neighbours, and to about 0.03 electron. A positive imbalance makes Vzz more positive, but uneven p orbitals, which aren't counted, often outweigh it.", "Where the asymmetry is near 1, Vzz's sign and axis say little.", "The remaining notes are on the crystal's structure and ground state.", "Its volume ends 5% smaller than in the measured structure from which it began."]}, "run_times": {"this_property": ["r²SCAN+rVV10 single point with electric field gradients (72 atoms, 48 k-points): 29 s on 16 vCPUs (AMD EPYC).", "r²SCAN+rVV10 single point (72 atoms, 48 k-points): 46 s on 16 vCPUs (AMD EPYC).", "Together these used 20 vCPU-minutes."]}}